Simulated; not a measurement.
{"formula": "Cs3CePa3Se8", "space_group": "R-3m", "property": "Bader charges", "method": {"name": "r²SCAN+rVV10, with Bader's analysis of the density", "program": "our DFT code", "known_error": "In our tests on over 100 crystals, our DFT code's and VASP's mean charges of an element differed by 0.01 e in the median, and by about 0.3 e at most, in perchlorates, where our DFT code's match a calculation with all the electrons."}, "notes": ["A Bader charge is not an oxidation state: in a salt it's usually smaller, and in an alloy it also counts how the atoms share the space.", "Our own script averages the atoms' charges, and gives any maximum of the density on a bond between two like atoms of a non-metal or metalloid to those atoms.", "Electrons between the atoms, as in an electride, count as an atom's unless the density has a maximum there.", "The values leave out spin–orbit coupling.", "The remaining notes are on the crystal's structure and ground state.", "Few compounds of Pa have been made, so a missing competing phase is likelier than usual.", "r²SCAN leaves the 4f electron of trivalent Ce at the Fermi level, which can make an insulator a metal. A partly filled 4f shell has several states in r²SCAN, and a calculation can end in one that is up to 0.1 eV per atom above the lowest.", "A partly filled 5f shell has several states in r²SCAN, and a calculation can end in one that is up to 0.1 eV per atom above the lowest, with another gap and another ranking of the magnetic orders.", "r²SCAN puts the filled 5f levels of protactinium too high and the empty ones too low, which can close a gap, and then makes its magnetic order unreliable.", "r²SCAN+rVV10 can give a metal moments that are too large, or that the real one lacks, and can choose the wrong order."], "caution": "The crystal's structure or ground state is in some doubt; see the notes after the results.", "values": {"mean_charges_e": {"Cs": 0.78, "Ce": 1.75, "Pa": 1.98, "Se": -1.25}, "mean_basin_volumes_Å3": {"Cs": 38.5, "Ce": 21.4, "Pa": 22.5, "Se": 37.9}}, "structure": {"cell": {"a": 8.468, "c": 25.444}, "sites": [["Cs", "9d", 0.5, 0, 0.5], ["Ce", "3a", 0, 0, 0], ["Pa", "9e", 0.5, 0, 0], ["Se", "6c", 0, 0, 0.2694], ["Se", "18h", 0.1628, 0.8372, 0.6032]], "relaxed_in": "r²SCAN+rVV10", "starting_structure": "a calculated one from the Alexandria database"}, "ground_state": {"method": "r²SCAN+rVV10", "program": "our DFT code", "energy_above_hull_meV_per_atom": 39, "magnetic_order": "ferromagnetic", "kind_of_order_is_decided_in_this_method": false}, "notes_on_the_results": {"notes": ["The basins leave out 4% of the cell, where the density is under 0.001 electrons per bohr³.", "The remaining notes are on the crystal's structure and ground state.", "The ground state's moments on protactinium are the spins alone, without the orbital moments that spin–orbit coupling brings. The real moments on protactinium, and their order, may be quite different, or they may vanish.", "The magnetic order is undecided, since the lowest states are too close to rank with confidence.", "The magnetic order is in doubt, since the runs that ranked the orders may have filled the orbitals differently.", "Spin–orbit coupling takes the ground state's density of states at the Fermi level from 0.51 to 0.69 per eV per atom. So large a change may come from a sharp peak, and is then unreliable."]}, "run_times": {"this_property": ["Our DFT code, r²SCAN+rVV10 single point with Bader charges (15 atoms, 196 k-points, spin-polarised): 3.9 min on 16 vCPUs (Intel Xeon)."]}}